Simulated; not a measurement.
{"formula": "Tl2BiP2S7", "space_group": "C2/c", "property": "the gap in a hybrid whose exact exchange follows the crystal's screening at every distance", "method": {"name": "a range-separated dielectric-dependent hybrid, starting from the crystal as relaxed in r²SCAN+rVV10", "program": "dft", "run_in": "DD-RSH-CAM with spin–orbit coupling", "in_general": "DD-RSH-CAM (Chen et al., 2018, Phys. Rev. Materials 2, 073803) has full exact exchange at short range, and at long range a share 1/ε∞, by r²SCAN. Elements beyond Ni bring spin–orbit coupling, except beside some lanthanides. Zero-point motion is omitted. On 37 semiconductors without O or Cu, at measured cells, its mean error was 0.16 eV, and plain HSE06's 0.22. Many oxides' gaps are 0.5 to 1 eV too wide. The DFT code gives the permittivity, the screening and the levels. Our own scripts fit the range, and find the band edges, taking levels between the k-mesh's points from a like hybrid of shorter range."}, "values": {"band_gap_by_DD-RSH-CAM_in_eV": 2.6, "excess_of_the_least_direct_gap_over_the_band_gap_by_DD-RSH-CAM_in_eV": 0.16, "electronic_permittivity_by_r²SCAN": 6.49, "inverse_range_of_the_screening_in_Å⁻¹": 1.21}, "structure": {"cell": {"a": 23.042, "b": 6.69, "c": 18.422, "beta": 121.01}, "sites": [["Tl", "8f", 0.0095, 0.0288, 0.3831], ["Tl", "8f", 0.1799, 0.4966, 0.5258], ["Bi", "8f", 0.1616, 0.4525, 0.7452], ["P", "8f", 0.049, 0.4773, 0.811], ["P", "8f", 0.163, 0.0065, 0.1351], ["S", "8f", 0.0256, 0.48, 0.9006], ["S", "8f", 0.098, 0.2237, 0.8095], ["S", "8f", 0.0986, 0.2301, 0.5842], ["S", "8f", 0.1013, 0.2804, 0.308], ["S", "8f", 0.1051, 0.257, 0.1005], ["S", "8f", 0.218, 0.032, 0.765], ["S", "8f", 0.2288, 0.0124, 0.0911]], "relaxed_in": "r²SCAN+rVV10", "starting_structure": "a measured one from the Crystallography Open Database"}, "notes_on_the_results": {"notes": ["The DFT code calculated the crystal as relaxed in r²SCAN+rVV10, with no atom moved, and made its orbitals self-consistent in the dielectric-dependent hybrid DD-RSH-CAM. Here its share of exact exchange falls from 100% at short range to 15.4% at long range, and the rest is PBE's. The share is half way down when two electrons are 0.39 Å apart.", "The share at long range is the inverse of the electronic permittivity, which by perturbation theory in r²SCAN is 6.49, the mean of the principal values 5.79, 6.55 and 7.13.", "The inverse range, μ = 1.21 Å⁻¹, is fitted to the screening, as calculated at 2770 wavevectors in the random-phase approximation on r²SCAN's bands.", "Band gap in DD-RSH-CAM, with spin–orbit coupling: 2.60 eV, indirect, from a point near k = (0, 0.33, 0) to a point near k = (0.67, 0, 0). The least direct gap is 2.76 eV, at a point near k = (0, 0.33, 0). Without the coupling the band gap is 3.12 eV. Here k is in the reciprocal axes of the conventional cell."]}, "run_times": {"this_calculation": ["r²SCAN DFPT permittivity and Born charges with their ground state (48 atoms, 24 k-points, further k-points of its own for the field's response): 99 s on 16 vCPUs (AMD EPYC).", "RPA@r²SCAN dielectric matrix at one q-point with its ground state (48 atoms, 3 k-points, 5,077 empty bands, 100 eV screening cutoff): 9.3 min on 16 vCPUs (AMD EPYC).", "DD-RSH-CAM single point (48 atoms, 5 k-points): 3.4 min on 32 vCPUs (AMD EPYC).", "DD-RSH-CAM's screened stand-in single point with band energies (48 atoms, 5 k-points, bands at 10 k-points): 15 min on 32 vCPUs (AMD EPYC).", "r²SCAN+SOC single point with band energies (48 atoms, 9 k-points, with a search for the band edges over many further k-points): 50 s on 16 vCPUs (AMD EPYC).", "DD-RSH-CAM+SOC single point (48 atoms, 5 k-points): 88 min on 32 vCPUs (AMD EPYC).", "DD-RSH-CAM's screened stand-in+SOC single point with band energies (48 atoms, 5 k-points, bands at 3 k-points): 97 min on 32 vCPUs (AMD EPYC).", "Together these used 112 vCPU-hours."]}}